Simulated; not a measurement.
{"formula": "V6FeSn", "space_group": "Pm-3", "property": "magnetocrystalline anisotropy and orbital moments", "method": {"name": "r²SCAN with spin–orbit coupling, in the projected form, by second variation, summed by tetrahedra", "program": "dft", "known_error": "On 20 ferromagnetic metals in our tests, given their measured structures and orders, it had the measured easy direction for 16 and the anisotropy constant within a factor of two for 10, but another order can reverse its sign. r²SCAN has no unique form for spins that can tilt. On 60 random magnets with small cells, in the DFT code but with smearing, older PAW data and coarser k-meshes, the spin–orbit part in its multicollinear form, which we trust less, differed from the projected form's by a median of 21%, and had the other sign for 6. In the projected form, second variation came within 10% of self-consistent runs for 56 of the 58 of those that had both."}, "notes": ["The anisotropy is for 0 K, and includes the dipolar energy. We haven't tested the orbital moments against measurements.", "The remaining notes are on the crystal's structure and ground state.", "r²SCAN puts the magnetic metals Cr, Fe and Co too low in energy beside many of their compounds, so one that has been made can seem unstable, most of all where that element is among its competing phases.", "r²SCAN can give a metal moments that are too large, or that the real one lacks, and can choose the wrong order."], "caution": "The crystal's structure or ground state is in some doubt; see the notes after the results.", "structure": {"cell": {"a": 4.809}, "sites": [["V", "6f", 0.2344, 0, 0.5], ["Fe", "1a", 0, 0, 0], ["Sn", "1b", 0.5, 0.5, 0.5]], "relaxed_in": "r²SCAN", "starting_structure": "a guess, made by putting other elements into a structure that a learned potential had relaxed, and scaling its cell"}, "values": {"anisotropy_constant_MJ_per_m3": 0.27, "anisotropy_energy_meV_per_magnetic_atom": 0.062, "easy_axis": "c", "hard_axis": "a", "direction_is_clear_of_the_k_point_error": true, "orbital_moments_μB": {"spins along c": {"V": -0.008, "Fe": 0.04}, "spins along b": {"V": -0.008, "Fe": 0.039}}}, "ground_state": {"method": "r²SCAN", "program": "dft", "energy_above_hull_meV_per_atom": 86, "magnetic_order": "antiferromagnetic"}, "notes_on_the_results": {"notes": ["In the calculated order, spins are parallel out to 2.55 Å, and opposed in all of the Fe–V pairs at 2.66 Å. That leaves out the V atoms with smaller moments. The real crystal's pattern can be another.", "Spin–orbit coupling is added to the collinear state by second variation. In r²SCAN the spin moments within atomic spheres are V ±0.53, ±0.20 and 0.00; Fe ±2.29 μB. The magnetic atoms are taken to be those of V and Fe.", "The easiest direction is c. Spins along b cost 0.062 meV per magnetic atom more, and along a, the hardest, 0.107. The barrier between the first two is K = 0.267 MJ/m³, to within about 0.007 from the k-points and how they are summed. The order has less symmetry than the crystal, and this is for the domain whose spins are reversed by the shortest step along c and kept by that along a.", "In meV per magnetic atom, the energy along b less that along c is made of +0.069 from spin–orbit coupling in second variation with smearing, −0.001 from removing the smearing and −0.005 from the dipolar fields between the atoms (without a sample's shape). Half the change in each element's spin–orbit energy is V +0.034, Fe +0.027, Sn +0.008. That splits what two elements cause together equally between them, and would add up to the first part if second order were exact.", "Orbital moments are means over a site's atoms, projected on orthogonalised (Löwdin) atomic orbitals, in second variation, and positive where parallel to the atom's spin.", "The dipolar part is summed over the spin density of the run without spin–orbit coupling. It leaves out each atom's field on itself, taking an atom to be all the points that lie nearest to it.", "In its projected form, r²SCAN sees the spin density only along the direction that is being tested, so a tilt of the spins away from that direction has no exchange field.", "The finest k-mesh has 1,280 points. The directions' energies are summed on it by tetrahedra, which have no smearing but converge more slowly with the k-mesh. The density, the spin and orbital moments and the elements' shares have a Gaussian smearing of 0.1 eV. The PAW data and the cutoff, of 561 eV, are the defaults of the DFT code.", "The remaining notes are on the crystal's structure and ground state.", "In its magnetic order, a distortion strains the crystal by up to 0.7%, which is averaged out in the structure that is given."]}, "run_times": {"this_property": ["r²SCAN single point (16 atoms, 160 k-points, spin-polarised): 46 s on 8 vCPUs (Intel Xeon).", "NumPy and SciPy, dipolar sum over the spin density: 8 s on 8 vCPUs (Intel Xeon).", "r²SCAN single point with force-theorem magnetic anisotropy, continued from the converged state (16 atoms, 160 k-points, 1,280-point k-mesh for the non-self-consistent bands, spin-polarised): 6.0 min on 8 vCPUs (Intel Xeon).", "Together these used 55 vCPU-minutes."]}}